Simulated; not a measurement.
{"formula": "Lu2Ti2O7", "space_group": "C2/m", "property": "refractive index and optical absorption", "method": {"name": "r²SCAN by independent particles, moved to HSE06's gap, without excitons, local fields, phonons or spin–orbit coupling", "program": "dft", "known_error": "In our tests on 54 crystals with direct gaps over 1.2 eV, it missed the refractive index measured below the gap by 3% on average, while Abbe numbers were about a quarter too high, and absorption near the edge was often only half the measured."}, "notes": ["r²SCAN puts lutetium's filled 4f level too high, so it may form the valence top here or mix into it, where a real crystal's doesn't.", "The onsets share the error of HSE06's gap. In our tests on 35 oxides of early transition metals to which it gave over 4 eV, HSE06's gap was always wider than the measured one, mostly an edge of absorption, by 1.0 eV on average.", "Coordinates of k are in the reciprocal axes of the conventional cell.", "The remaining notes are on the crystal's structure and ground state.", "In a wide-gap oxide of Ti, V, Nb, Ta, Mo or W, the gap in r²SCAN is typically 0 to 15% below the measured edge of absorption, by our tests."], "structure": {"cell": {"a": 6.604, "b": 9.221, "c": 5.217, "beta": 100.91}, "sites": [["Lu", "4g", 0, 0.3115, 0], ["Ti", "4i", 0.2488, 0, 0.3995], ["O", "2c", 0, 0, 0.5], ["O", "4i", 0.4271, 0, 0.7246], ["O", "8j", 0.2315, 0.1658, 0.2053]], "relaxed_in": "r²SCAN", "starting_structure": "a calculated one from the Alexandria database"}, "values": {"refractive_index_at_long_wavelengths": 1.94, "electronic_permittivity": 3.77, "refractive_index_at_589_nm": 1.98, "refractive_index_at_589_nm_by_polarisation": {"at 27° from c": 1.97, "along b": 1.98, "at 16° from a": 2.0}, "birefringence_at_long_wavelengths": 0.029, "birefringence_at_589_nm": 0.033, "abbe_number": 35, "onset_of_direct_absorption_at_1_per_μm_eV": 5.6, "onset_above_band_gap_eV": 0.04, "onset_of_direct_absorption_at_10_per_μm_eV": 5.7, "direct_absorption_at_589_nm_per_μm": 0, "efficiency_of_an_ideal_solar_cell_0.5_μm_thick_by_direct_absorption_percent": 0.0}, "ground_state": {"method": "r²SCAN", "program": "dft", "energy_above_hull_meV_per_atom": 21, "magnetic_order": "none"}, "notes_on_the_results": {"notes": ["Every transition is moved up by 1.38 eV, which makes the least direct gap 5.60 eV, as in HSE06. The band gap in HSE06 is 5.55 eV, and without phonons nothing is absorbed between the two.", "The transition across r²SCAN's least direct gap, at the zone-boundary point k = (0, 1, 0.5), is weak: its Kane energy 2|p|²/m is 0.95 eV, as a mean over polarisations. The first transition at that point whose mean Kane energy is 1 eV or more lies 2.40 eV higher.", "Some polarisation reaches 1 per μm at 5.60 eV, and at 5.69 eV all of them do, a spread of 0.09 eV. The first polarisation lies along c and the last along b, 90° apart.", "Up to 13 eV, the mean ε₂, smoothed, has peaks of 4.3 at 5.9 eV, 4.7 at 7.9 eV and 5.2 at 9.4 eV.", "The remaining notes are on the crystal's structure and ground state.", "The crystal lies 21 meV per atom above another structure of this formula, one built by analogy with a form of Tb₂Ti₂O₇, in space group P2_1."]}, "run_times": {"this_property": ["HSE06 single point with band energies (11 atoms, 36 k-points, bands at 8 k-points): 15 s on 16 vCPUs (AMD EPYC).", "r²SCAN single point with independent-particle optics, 2 runs (11 atoms, 120 k-points): 18 s (1 k-point for the optics, 40 empty bands) and 4.1 min (54 empty bands) on 4 vCPUs (AMD EPYC).", "Together these used 21 vCPU-minutes."]}}